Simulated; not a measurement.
{"material": "Re(0001) on TiC(110) (rock salt structure)", "family": "metal films on conducting carbides and nitrides", "design": {"metal": "Re(0001)", "substrate": "TiC(110)"}, "interface": "Re(0001) on TiC(110) (rock salt structure)", "metal_structure": "hcp", "model": "A clean film on a clean face, at 0 K. It is strained to a common cell with at least six of its atoms to a layer, and never to a smaller one or a multiple of that, even where the two lattices match, so it usually meets the face at many different sites. The work of adhesion is the work to part them, or twice the metal's surface energy if that is less. The contact angle follows from it by the Young–Dupré equation.", "method": "r²SCAN+rVV10 with PAW at 450 eV, in the DFT code. The learned potential PET-MAD searched for the face's reconstruction and the film's placing, and DFT relaxed the lowest that it found, with the ceramic's lower half held and the film's outer layers rigid. There is no dipole correction. The ceramic's surface energy is that of the lowest reconstruction that PET-MAD found in short searches of the face's smallest cell and of larger ones, by r²SCAN+rVV10, with its own PAW datasets and a smooth cutoff centred on 390 eV. It was relaxed on the slab's top, and the underside's share was taken off, so that the value is for a slab with it on both faces. A longer search might lower it. Each material's crystal, the ceramic's surface energy, the metal's and an insulator's band edges were calculated once beforehand, and aren't among this design's timed runs. The crystals and edges are from the DFT code, and a surface energy whose method isn't given above is from the DFT code.", "check_against_measurements": {"summary": "The work of adhesion was compared with published wetting, mostly read at second hand (Samsonov 1980, Xiao 1996, Nicholas 1998, Frage 2002, and others). Nearly all is of liquid drops, whose works were divided by 0.78, the median ratio of the liquids' measured tensions to the calculated surface energies. Only six pairs on these crystals were scored, too few for a verdict. Changes between Ag, Cu, Co and Ni on TiN were 0.89 J/m² off, against 1.68 for predicting none. The one change of substrate was 2.7 J/m² off, against a single doubtful angle for Co on ZrN, so the least change is supported only for a change of metal. On TiN and TiC, Ag, Cu, Co and Sn came out 0.5 to 1.2 J/m² too high. Pairs that reacted in the laboratory or were disputed were left out, though some are allowed here, such as Co on TiC. The angle was not scored, and the height is unchecked. Those six are all on the rock salt structure. Two that were found later, Cu on Mo₂C and Ag on Ti₂SnC, were missed by 0.1 and 0.2 J/m². The second was calculated to wet fully, so its value is just twice silver's surface energy. The other structures are unchecked, as are films of Sb, Bi and compounds.", "properties": {"work of adhesion": {"bar": "missed, with an error in a change of 1.30 J/m² where at most 0.45 was allowed, on 4 independent changes where 8 were needed", "least_change_taken_as_resolved": "1.5 J/m²"}}}, "caution": "Some of these results are doubtful; see the notes after them.", "work_of_adhesion_J_per_m2": null, "work_to_part_J_per_m2": null, "work_to_part_before_sides_relax_J_per_m2": null, "work_to_part_by_PET_MAD_J_per_m2": null, "given_back_as_sides_relax_J_per_m2": null, "contact_angle_degrees": null, "metal_surface_energy_J_per_m2": 3.21, "ceramic_surface_energy_mean_of_both_faces_J_per_m2": 3.45, "first_layer_above_highest_ceramic_atom_angstrom": 1.41, "first_layer_to_nearest_ceramic_atom": {"Re–C": {"least_angstrom": 2.04, "mean_angstrom": 2.29, "film_atoms": 10, "film_atoms_near_the_least": 8, "near_means_within_angstrom": 0.35}, "Re–Ti": {"least_angstrom": 2.52, "mean_angstrom": 2.7, "film_atoms": 10, "film_atoms_near_the_least": 8, "near_means_within_angstrom": 0.35}}, "in_the_top_angstrom_of_a_cell_of_the_bare_face": "1 C and 1 Ti, for the reconstruction under the film", "area_angstrom2": 66.0, "film_principal_strains": [0.0506, -0.0424], "angle_as_laid_between_film_shortest_in_plane_bond_and_face_shortest_repeat_degrees": 8.9, "k_mesh": [5, 2, 1], "structure_relaxed_by_PET_MAD": {"cell_angstrom": [[3.055, 4.321, 0.0], [-9.166, 8.642, 0.0], [0.0, 0.0, 27.367]], "elements": ["C", "C", "C", "C", "C", "Ti", "Ti", "Ti", "Ti", "Ti", "C", "C", "C", "C", "C", "Ti", "Ti", "Ti", "Ti", "Ti", "C", "C", "C", "C", "C", "Ti", "Ti", "Ti", "Ti", "Ti", "C", "C", "C", "C", "C", "Ti", "Ti", "Ti", "Ti", "Ti", "C", "C", "C", "C", "C", "Ti", "Ti", "Ti", "Ti", "Ti", "C", "C", "C", "C", "C", "Ti", "Ti", "Ti", "Ti", "Ti", "Re", "Re", "Re", "Re", "Re", "Re", "Re", "Re", "Re", "Re", "Re", "Re", "Re", "Re", "Re", "Re", "Re", "Re", "Re", "Re", "Re", "Re", "Re", "Re", "Re", "Re", "Re", "Re", "Re", "Re", "Re", "Re", "Re", "Re", "Re", "Re", "Re", "Re", "Re", "Re"], "positions_angstrom": [[-6.112, 10.804, 5.5], [-3.056, 6.483, 5.5], [-6.112, 6.483, 5.5], [-0.001, 2.162, 5.5], [-0.001, 6.483, 5.5], [-6.11, 8.641, 5.62], [-3.055, 4.32, 5.62], [-3.055, 8.641, 5.62], [-9.165, 8.641, 5.62], [0.001, 4.32, 5.62], [-4.583, 8.642, 6.951], [-1.527, 4.321, 6.951], [-4.583, 4.321, 6.951], [-7.638, 8.642, 6.951], [1.528, 4.321, 6.951], [-4.583, 10.802, 6.975], [-1.528, 6.481, 6.975], [-4.583, 6.481, 6.975], [1.527, 2.16, 6.975], [-1.528, 2.16, 6.975], [-6.111, 10.802, 8.559], [-3.055, 6.481, 8.559], [-6.111, 6.481, 8.559], [0.0, 2.16, 8.559], [-0.0, 6.481, 8.559], [-6.111, 8.642, 8.559], [-3.055, 4.321, 8.559], [-3.055, 8.642, 8.559], [0.0, 0.0, 8.559], [-0.0, 4.321, 8.559], [-4.58, 8.652, 10.132], [-1.549, 4.312, 10.077], [-4.599, 4.322, 10.106], [-7.624, 8.646, 10.125], [1.529, 4.311, 10.088], [-4.567, 10.818, 10.06], [-1.529, 6.484, 10.045], [-4.576, 6.484, 10.058], [1.53, 2.148, 10.033], [-1.536, 2.158, 10.04], [-6.082, 10.823, 11.619], [-3.03, 6.484, 11.62], [-6.086, 6.519, 11.655], [-0.022, 2.122, 11.609], [0.02, 6.462, 11.616], [-6.065, 8.681, 11.606], [-3.044, 4.292, 11.613], [-3.031, 8.657, 11.648], [-0.048, -0.0, 11.574], [-0.026, 4.293, 11.605], [-4.529, 8.679, 13.542], [-1.623, 4.29, 13.2], [-4.67, 4.238, 13.468], [-7.615, 8.775, 13.693], [1.377, 4.268, 13.182], [-4.566, 10.88, 13.014], [-1.482, 6.391, 12.954], [-4.528, 6.443, 12.978], [-7.643, 10.84, 12.933], [-1.508, 2.085, 13.01], [0.85, 6.468, 15.487], [-0.287, 4.15, 14.717], [-3.066, 4.626, 14.759], [-1.87, 7.043, 15.341], [-4.648, 7.384, 15.338], [-7.372, 7.607, 15.469], [-2.966, 9.429, 14.893], [-5.893, 9.676, 14.933], [-8.478, 10.343, 15.322], [-6.769, 12.573, 14.894], [-0.471, 2.791, 17.408], [1.117, 4.808, 17.404], [-1.603, 5.294, 17.283], [-0.212, 7.628, 17.445], [-2.985, 7.993, 17.407], [-5.728, 8.403, 17.443], [-4.378, 5.708, 17.383], [-4.078, 10.389, 17.481], [-6.815, 10.978, 17.255], [-8.42, 8.847, 17.525], [1.152, 6.507, 19.642], [-0.375, 4.346, 19.642], [-3.125, 4.778, 19.642], [-1.598, 6.939, 19.642], [-4.347, 7.371, 19.642], [-7.097, 7.803, 19.642], [-2.82, 9.531, 19.642], [-5.569, 9.963, 19.642], [-8.319, 10.396, 19.642], [-6.792, 12.556, 19.642], [-0.477, 2.762, 21.867], [1.05, 4.922, 21.867], [-1.699, 5.354, 21.867], [-0.172, 7.515, 21.867], [-2.922, 7.947, 21.867], [-5.671, 8.379, 21.867], [-4.449, 5.787, 21.867], [-4.144, 10.54, 21.867], [-6.893, 10.972, 21.867], [-8.421, 8.811, 21.867]]}, "structure_relaxed_by_DFT": {"cell_angstrom": [[3.055, 4.321, 0.0], [-9.166, 8.642, 0.0], [0.0, 0.0, 27.367]], "elements": ["C", "C", "C", "C", "C", "Ti", "Ti", "Ti", "Ti", "Ti", "C", "C", "C", "C", "C", "Ti", "Ti", "Ti", "Ti", "Ti", "C", "C", "C", "C", "C", "Ti", "Ti", "Ti", "Ti", "Ti", "C", "C", "C", "C", "C", "Ti", "Ti", "Ti", "Ti", "Ti", "C", "C", "C", "C", "C", "Ti", "Ti", "Ti", "Ti", "Ti", "C", "C", "C", "C", "C", "Ti", "Ti", "Ti", "Ti", "Ti", "Re", "Re", "Re", "Re", "Re", "Re", "Re", "Re", "Re", "Re", "Re", "Re", "Re", "Re", "Re", "Re", "Re", "Re", "Re", "Re", "Re", "Re", "Re", "Re", "Re", "Re", "Re", "Re", "Re", "Re", "Re", "Re", "Re", "Re", "Re", "Re", "Re", "Re", "Re", "Re"], "positions_angstrom": [[-6.112, 10.804, 5.5], [-3.056, 6.483, 5.5], [-6.112, 6.483, 5.5], [-0.001, 2.162, 5.5], [-0.001, 6.483, 5.5], [-6.11, 8.641, 5.62], [-3.055, 4.32, 5.62], [-3.055, 8.641, 5.62], [-9.165, 8.641, 5.62], [0.001, 4.32, 5.62], [-4.583, 8.642, 6.951], [-1.527, 4.321, 6.951], [-4.583, 4.321, 6.951], [-7.638, 8.642, 6.951], [1.528, 4.321, 6.951], [-4.583, 10.802, 6.975], [-1.528, 6.481, 6.975], [-4.583, 6.481, 6.975], [1.527, 2.16, 6.975], [-1.528, 2.16, 6.975], [-6.111, 10.802, 8.559], [-3.055, 6.481, 8.559], [-6.111, 6.481, 8.559], [0.0, 2.16, 8.559], [0.0, 6.481, 8.559], [-6.111, 8.642, 8.559], [-3.055, 4.321, 8.559], [-3.055, 8.642, 8.559], [0.0, 0.0, 8.559], [0.0, 4.321, 8.559], [-4.574, 8.65, 10.108], [-1.542, 4.31, 10.056], [-4.59, 4.324, 10.087], [-7.628, 8.643, 10.095], [1.523, 4.314, 10.064], [-4.57, 10.816, 10.036], [-1.522, 6.485, 10.018], [-4.574, 6.481, 10.037], [1.526, 2.146, 10.007], [-1.533, 2.157, 10.011], [-6.09, 10.817, 11.596], [-3.035, 6.495, 11.614], [-6.088, 6.525, 11.647], [-0.017, 2.116, 11.591], [0.013, 6.475, 11.588], [-6.064, 8.672, 11.562], [-3.026, 4.306, 11.573], [-3.03, 8.654, 11.615], [-0.051, -0.0, 11.534], [-0.015, 4.3, 11.57], [-4.542, 8.648, 13.532], [-1.597, 4.298, 13.16], [-4.648, 4.215, 13.457], [-7.656, 8.775, 13.705], [1.398, 4.268, 13.157], [-4.59, 10.881, 13.012], [-1.482, 6.396, 12.94], [-4.552, 6.443, 12.991], [-7.642, 10.836, 12.918], [-1.513, 2.104, 12.99], [0.98, 6.499, 15.456], [-0.242, 4.253, 14.701], [-3.025, 4.577, 14.719], [-1.785, 7.045, 15.361], [-4.563, 7.361, 15.387], [-7.359, 7.591, 15.474], [-2.97, 9.388, 14.84], [-5.861, 9.638, 14.942], [-8.414, 10.327, 15.345], [-6.741, 12.547, 14.88], [-0.446, 2.721, 17.401], [1.046, 4.792, 17.342], [-1.693, 5.264, 17.298], [-0.167, 7.495, 17.416], [-2.969, 7.833, 17.416], [-5.744, 8.286, 17.441], [-4.482, 5.639, 17.382], [-4.118, 10.328, 17.43], [-6.827, 10.877, 17.304], [-8.493, 8.76, 17.479], [1.085, 6.432, 19.63], [-0.443, 4.272, 19.63], [-3.193, 4.704, 19.63], [-1.665, 6.864, 19.63], [-4.415, 7.296, 19.63], [-7.165, 7.728, 19.63], [-2.887, 9.457, 19.63], [-5.637, 9.889, 19.63], [-8.387, 10.321, 19.63], [-6.859, 12.482, 19.63], [-0.545, 2.688, 21.855], [0.983, 4.848, 21.855], [-1.767, 5.28, 21.855], [-0.239, 7.44, 21.855], [-2.989, 7.873, 21.855], [-5.739, 8.305, 21.855], [-4.517, 5.712, 21.855], [-4.211, 10.465, 21.855], [-6.961, 10.897, 21.855], [-8.489, 8.737, 21.855]]}, "notes_on_the_results": {"warnings": ["The ceramic's top, from which the height is taken, is at its highest C, and 0.63 Å above the bare face's. Of the atoms in its outer 1 Å, 3 of 5 C have risen by 0.38 to 0.63 Å. The rest have kept their heights within 0.1 Å.", "The film wasn't laid on the reconstruction whose surface energy is given, but on a costlier one. On the lower one its height, its structure and any barrier could differ a good deal."], "why_null": "Values of work_of_adhesion_J_per_m2, work_to_part_J_per_m2, work_to_part_before_sides_relax_J_per_m2, work_to_part_by_PET_MAD_J_per_m2, given_back_as_sides_relax_J_per_m2 and contact_angle_degrees that aren't known to be sound are left out."}, "run_times": ["search of a film's placings with PET-MAD (100 atoms): 94 s on 16 vCPUs (AMD EPYC).", "r²SCAN+rVV10 relaxation of a slab, 5 runs (40 to 100 atoms): 43 to 333 s each on 16 vCPUs (AMD EPYC)."]}